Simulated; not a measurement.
{"material": "amorphous Nb₂O₅", "defect": "Hf in place of Nb", "method": "These results are calculated by density functional theory, in the hybrid HSE06 unless a key names another functional. The film is modelled by 6 periodic cells, with no surface, which were chosen from 8 for a low energy and a wide gap. First the learned potential PET-MAD-S 1.6 quenched them from the melt at about 60 K/ps, with springs to keep hot anions from pairing. r²SCAN then aged each by keeping whichever of over 100 local disturbances lowered it, and r²SCAN+rVV10 relaxed it to zero stress. Plain r²SCAN then relaxed its atoms once more. Each site is a random Nb atom of a cell. The film only relaxes about the defect, and isn't melted or annealed with it, so an impurity that was there during growth may be bonded otherwise. Our plane-wave PAW DFT code relaxed each charge at fixed volume and spin, first in r²SCAN (500 eV) from distorted starts and from the neighbouring charges' structures, and then in HSE06 (450 eV) from the best of those, at Γ. Spin–orbit coupling and zero-point motion are left out. Charged cells have Kumagai and Oba's correction, and vertical levels that of Gake et al., both in our own code, with the film's dielectric constants from perturbation theory in r²SCAN, at Γ in one to three of its cells.", "known_error": "In our tests, mostly on vacancies, H and main-group guests in oxides and nitrides, a site's thermodynamic level in HSE06 moved by 0.05 eV in VASP at the same structures (root mean square), by 0.2 in a cell four times as large, and by 0.2 with 60% more starts, which moved a mean of six sites by 0.1. Most hardly moved, and a few by 1 eV or more. Those starts moved HSE06's vertical levels by 0.4 eV, and formation energies in both HSE06 and r²SCAN by 0.2, apart from two sites in Si₃N₄. Where we compared them, HSE06's gaps of such cells lay from about 1.5 eV under measured ones (SiO₂ and AlN) to about 1 over (Nb₂O₅), so whether a level near an edge is in a real film's gap isn't settled.", "check_against_measurements": "In HSE06, eleven vertical levels in amorphous oxides were 0.9 eV from measured absorption, photoemission and detrapping energies (root mean square), which misses our bar of 0.6, though an absorption also has the attraction that these leave out. The error in a change was 1.2 eV, against 2.1 for predicting none. HSE06's thermodynamic levels in two silicate glasses failed against redox potentials in melts: under 80% of pairs were in order, and changes were worse than predicting none. A melt compensates each charge and these cells don't, and the errors follow the defect's charge, by about 1 eV for each unit.", "warnings": ["Some of these results are doubtful; see the notes after them."], "definitions": "A level is the Fermi level at which two relaxed charges are equal in energy, whatever barrier lies between them. A vertical level keeps the atoms of its first charge, and has no attraction between electron and hole. Each method's edges are its own highest filled and lowest empty levels of the same cell with nothing added. They can be tail states, and they and the film's own traps can lie on the miscoordinated atoms that a fast quench leaves. U is the level at which a charge gains an electron less that at which it loses one. It is given only at sites where every carrier is on or beside the defect, and the spin on the Hf changes in both steps with no bond between anions made or broken, so its mean needn't be the difference of the mean levels. A carrier counts as spread if under about half of it lies in a sphere of 15 atoms' volume. So small a cell can't hold a shallow, hydrogen-like state. A state with no unpaired electron is spin-restricted. Each method has its own state of each charge, which is the lowest that it found, except that one with a spread carrier has to be 0.7 eV lower to count, and one with a carrier trapped elsewhere 0.5 eV. Charges that weren't tried can be lower, as the film itself can trap further carriers. A bond is any contact within 0.45 Å of the covalent radii's sum that no third atom bridges at over 80°. Formation energies have the Fermi level at the method's own valence edge, and exchange atoms with hcp Hf and bcc Nb. They leave out what the glass itself gained, where undoing the defect shows a gain. If the Hf held all the change, its formal valence would be the charge plus 5. An atom's spin or share is that in its Voronoi cell.", "charges_tried": ["0", "−1", "−2"], "site": "2 of 6", "place_angstrom": [3.59, 5.12, 7.64], "bonds_of_the_Nb_that_was_there_in_r2scan": "O at 1.84, O at 1.90, O at 1.98, O at 1.99, O at 2.15, O at 2.19 Å", "the_host_cells_atoms_by_number_of_bonds_in_r2scan": {"Nb": {"4": 1, "5": 5, "6": 20, "7": 4}, "O": {"2": 50, "3": 23, "4": 2}}, "structure_before_relaxing_made_from_the_r2scan_host": {"lattice_angstrom": [[11.391, -0.51, 0.042], [-0.488, 11.584, 0.526], [0.043, 0.534, 10.915]], "positions_angstrom": {"Nb1": [5.26, 10.96, 2.83], "Nb2": [8.76, 9.0, 11.28], "Nb3": [1.95, 8.01, 8.81], "Nb4": [6.69, 5.4, 1.23], "Nb5": [4.83, 7.76, 6.17], "Nb6": [0.37, 0.76, 4.22], "Nb7": [-0.12, 10.13, 8.88], "Nb8": [10.24, 8.6, 3.94], "Nb9": [6.65, 6.08, 8.39], "Nb10": [3.52, 9.68, 0.13], "Nb11": [10.43, 5.07, 1.25], "Nb12": [1.67, 3.04, 1.54], "Nb13": [6.79, 10.19, 5.58], "Nb14": [8.67, 8.37, 7.57], "Nb15": [6.38, 10.34, 8.86], "Nb16": [2.92, 10.44, 4.98], "Nb17": [6.58, 2.56, 7.84], "Nb18": [9.64, 4.57, 8.52], "Nb19": [7.45, 6.84, 4.54], "Nb20": [3.63, 2.32, 9.85], "Nb21": [2.87, 5.06, 4.37], "Nb22": [8.82, 2.01, 4.93], "Nb23": [0.56, 8.46, 0.79], "Nb24": [5.5, 2.83, 3.35], "Nb25": [8.36, 11.47, 2.32], "Nb26": [11.1, 1.34, 9.71], "Nb27": [10.67, 5.27, 5.07], "Nb28": [3.33, 1.75, 6.16], "Nb29": [3.07, 6.44, 1.17], "O30": [2.12, 3.67, 3.23], "O31": [10.57, 5.36, 3.07], "O32": [6.5, 6.59, 6.31], "O33": [5.41, 2.52, 9.53], "O34": [3.23, 4.17, 9.18], "O35": [8.13, 2.49, 6.68], "O36": [4.93, 9.71, 1.4], "O37": [3.04, 1.72, 8.12], "O38": [1.25, 2.47, 10.36], "O39": [4.11, 1.92, 4.41], "O40": [6.8, 0.62, 8.24], "O41": [-0.38, 12.03, 8.93], "O42": [7.72, 4.2, 8.6], "O43": [3.11, 11.46, 6.59], "O44": [9.39, 8.85, 9.34], "O45": [6.4, 5.88, 10.19], "O46": [10.06, 7.05, 0.84], "O47": [3.05, 3.86, 6.32], "O48": [1.02, 10.76, 4.89], "O49": [2.6, 4.69, 0.88], "O50": [3.16, 7.76, 10.23], "O51": [10.87, 7.31, 5.12], "O52": [7.07, 10.4, 3.59], "O53": [5.46, 1.19, 2.3], "O54": [9.95, 3.49, 4.77], "O55": [3.2, 8.7, 5.53], "O56": [7.1, 2.83, 4.18], "O57": [0.13, 9.07, 2.55], "O58": [0.27, 8.11, 9.55], "O59": [9.91, 10.48, 4.14], "O60": [1.52, 9.55, 7.83], "O61": [5.31, 2.24, 6.65], "O62": [1.63, 9.46, -0.65], "O63": [8.53, 4.79, 1.21], "O64": [10.33, 0.9, 5.34], "O65": [8.23, 8.64, 5.63], "O66": [2.51, 8.48, 1.42], "O67": [8.92, 9.64, 1.8], "O68": [7.43, 10.2, 10.33], "O69": [8.78, 7.67, 3.35], "O70": [0.76, 1.55, 2.6], "O71": [7.28, 0.09, 0.97], "O72": [0.87, 6.56, 0.96], "O73": [1.09, 5.4, 5.1], "O74": [6.99, 8.11, 8.61], "O75": [4.61, 4.4, 3.96], "O76": [5.0, 10.75, 4.81], "O77": [10.25, 2.72, 8.81], "O78": [8.63, 6.44, 7.97], "O79": [8.7, 5.75, 5.27], "O80": [7.81, 10.2, 7.48], "O81": [2.1, 6.42, 7.87], "O82": [5.89, 3.76, 1.67], "O83": [7.66, 0.34, 5.22], "O84": [1.57, 1.62, 5.44], "O85": [11.38, 3.4, 1.16], "O86": [4.6, 9.93, 9.5], "O87": [5.85, 8.23, 4.63], "O88": [6.75, 5.88, 3.15], "O89": [10.29, 5.29, 10.01], "O90": [3.28, 10.69, 3.16], "O91": [3.26, 12.01, 11.03], "O92": [10.66, 4.99, 7.04], "O93": [3.22, 2.21, 0.83], "O94": [5.49, 4.56, 7.73], "O95": [4.72, 6.9, 8.0], "O96": [9.01, 1.27, 3.03], "O97": [2.77, 6.39, 3.11], "O98": [7.49, 7.8, 11.74], "O99": [4.89, 6.36, 1.27], "O100": [3.78, 6.2, 5.74], "O101": [10.0, 0.47, 0.26], "O102": [10.79, 9.83, 10.94], "O103": [10.41, 9.2, 7.25], "O104": [5.49, 9.49, 6.96], "Hf105": [3.59, 5.12, 7.64]}}, "gap_in_hse06_ev": 4.24, "gap_in_r2scan_ev": 3.14, "levels": [{"charges": "0/−1", "above_valence_edge_in_hse06_ev": 1.42, "below_conduction_edge_in_hse06_ev": 2.83, "above_valence_edge_in_r2scan_ev": 0.71, "notes_on_hse06": ["Here a carrier lies mainly on the film's atoms beyond the defect's first neighbours at charge 0, in a trap that the film has anyway or that the defect made."]}, {"charges": "−1/−2", "above_valence_edge_in_hse06_ev": 4.01, "below_conduction_edge_in_hse06_ev": 0.24, "above_valence_edge_in_r2scan_ev": 3.17, "notes_on_hse06": ["Here a carrier lies mainly on the film's atoms beyond the defect's first neighbours at charge −2, in a trap that the film has anyway or that the defect made."]}], "states_in_hse06": [{"charge": "0", "unpaired_electrons": 1, "carriers": "some trapped elsewhere in the film", "lowest_of_the_charges_tried_at_fermi_levels": "below 1.42 eV", "formation_energy_in_r2scan_ev": -0.38, "bonds_of_the_added_Hf": "O at 1.98, O at 2.04, O at 2.06, O at 2.08, O at 2.14, O at 2.19 Å", "atoms_with_most_spin": [{"atom": "O39", "spin": 0.8, "from_the_added_atom_angstrom": 4.5, "bonds": "Nb at 2.04, Nb at 2.18 Å"}, {"atom": "O75", "spin": 0.18, "from_the_added_atom_angstrom": 3.9, "bonds": "Nb at 1.89, Nb at 1.95 Å"}], "other_minima": [{"uncorrected_energy_over_this_in_hse06_ev": 0.35, "unpaired_electrons": 1}, {"uncorrected_energy_over_this_in_hse06_ev": 0.81, "unpaired_electrons": 1, "carriers": "on or beside the defect"}, {"uncorrected_energy_over_this_in_hse06_ev": 0.85, "unpaired_electrons": 1}], "unpaired_electrons_tried_in_either_method": [1], "starts": {"HSE06": 4, "r²SCAN": 10}, "largest_force_ev_per_angstrom": 0.033, "relaxed_positions_of_atoms_that_moved_over_0.15_angstrom": {"Nb24": [5.62, 2.89, 3.23], "Nb28": [3.21, 1.85, 6.32], "O39": [4.09, 2.13, 4.35], "O43": [3.21, 11.66, 6.36]}}, {"charge": "−1", "unpaired_electrons": 0, "lowest_of_the_charges_tried_at_fermi_levels": "above 1.42 eV and below 4.01 eV", "formation_energy_in_r2scan_ev": 0.33, "correction_included_in_hse06_ev": -0.07, "bonds_of_the_added_Hf": "O at 1.98, O at 2.02, O at 2.07, O at 2.08, O at 2.15, O at 2.19 Å", "unpaired_electrons_tried_in_either_method": [0], "starts": {"HSE06": 1, "r²SCAN": 9}, "largest_force_ev_per_angstrom": 0.024, "relaxed_positions_of_atoms_that_moved_over_0.15_angstrom": {"O47": [3.04, 3.83, 6.17]}}, {"charge": "−2", "unpaired_electrons": 1, "carriers": "some trapped elsewhere in the film", "lowest_of_the_charges_tried_at_fermi_levels": "above 4.01 eV", "formation_energy_in_r2scan_ev": 3.51, "correction_included_in_hse06_ev": -0.06, "bonds_of_the_added_Hf": "O at 1.98, O at 2.02, O at 2.07, O at 2.08, O at 2.15, O at 2.19 Å", "atoms_with_most_spin": [{"atom": "Nb9", "spin": 0.59, "from_the_added_atom_angstrom": 3.3, "bonds": "O at 1.92, O at 1.97, O at 2.09, O at 2.12, O at 2.15, O at 2.16, O at 2.24 Å"}, {"atom": "Nb4", "spin": 0.15, "from_the_added_atom_angstrom": 5.5, "bonds": "O at 1.85, O at 1.87, O at 2.02, O at 2.02, O at 2.06, O at 2.07 Å"}], "other_minima": [{"uncorrected_energy_over_this_in_hse06_ev": 0.07, "unpaired_electrons": 1}], "unpaired_electrons_tried_in_either_method": [1], "starts": {"HSE06": 3, "r²SCAN": 8}, "largest_force_ev_per_angstrom": 0.027, "relaxed_positions_of_atoms_that_moved_over_0.15_angstrom": {"O45": [6.58, 5.79, 10.23]}}], "notes_on_the_results": {"warnings": ["A later check found that this learned potential's quench tends to leave Nb₂O₅ too open. We haven't tested how that affects the defects."]}}